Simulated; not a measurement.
{"material": "NiSi on InP(001)", "family": "semiconductors under one contact", "design": {"semiconductor": "InP", "face": "(001)", "contact": "NiSi"}, "name": "NiSi on InP(001)", "semiconductor": "InP", "semiconductor_face": "(001)", "contact": "NiSi", "contact_structure": "MnP type", "contact_space_group": "Pnma", "spin": "none, so any magnetic order is left out", "terminating_element": null, "segregated_element": null, "method": "Periodic cells of alternating semiconductor and contact, each with two interfaces and its own orientation of the contact, which takes the strain. The learned potential PET-MAD chose each cell's endings and arrangement. Our DFT code then relaxed all but the semiconductor's middle in r²SCAN (PAW, 480 eV). A barrier joins r²SCAN's Fermi level to the bulk's HSE06 band edges through the electrostatic potential in that middle, with spin–orbit coupling in the valence edge. It and the interface energy are means of the cell's two interfaces. The interface energy is against the bulk semiconductor and the strained contact, whose strain energy is the learned potential's, at the chemical potentials given, which are in the middle of any range that is left free, and against the pure element for any added atoms. That with no reservoir has each cell at the potentials that favour it least, of those that the two crystals allow. A relaxation has settled once its forces are under 0.12 eV/Å and the next step promises under 0.03 eV, or once they are under 0.35 eV/Å and two steps have gained under 0.03 eV.", "check_against_measurements": {"summary": "The calculated electron barriers were compared with 84 published values, for cleanly laid metals and a few silicides on 16 semiconductors, and their difference between two semiconductors under one contact was 0.42 eV off (root mean square), or 0.38 eV without two partly finished cases. Diamond, SiC, GaN and ZnO were then set aside, as their barriers had been 0.6 to 1.2 eV off in separate checks of changing the contact, and on the other eleven it was 0.30 eV off, against 0.58 eV for predicting none, with barriers that were 0.16 eV too low on average, and nearly 0.4 eV on ZnS, ZnTe and CdTe. The difference between two contacts on one III–V crystal was worse than predicting none, and so was that between two nitrides or other such compounds on Si or Ge. On Ge, counting a later comparison, six of the seven contacts that were calculated under 0.35 eV measure 0.49 to 0.60. The ordered alloys, InAs, GaSb, AlSb, AlP, BP, BAs, BeTe, CdSe, the polar faces of CdS, compound contacts on any of these but Si and Ge, hole barriers, interface energies and the effect of changing the face are unchecked.", "properties": {"electron barrier": {"bar": "missed, with an error in a change of 0.42 eV, against a bar of 0.40 and 1.50 for predicting no change, once two partly finished cases are counted", "least_change_taken_as_resolved": "0.45 eV"}}, "failed": {"a barrier's change between two contacts on one III–V crystal": "an error in a change of 0.22 eV, against a bar of 0.40 and 0.17 for predicting no change", "a barrier's change between two nitrides or other such compounds on Si or Ge": "an error in a change of 0.36 eV, against a bar of 0.40 and 0.26 for predicting no change"}}, "notes": ["every interface is clean and at 0 K; the search lets the outer 3 to 4 Å of each crystal mix, which for a reactive metal can take up most or all of the contact, as that may be only 11 Å thick", "the search is short and can miss the lowest arrangement, and the barriers have no image lowering or band bending", "the k-mesh is shifted to leave out the zone's centre, so states at a band's very edge aren't sampled; a negative barrier means that the Fermi level lies in the band, and its size is rough", "VASP supplied the band edges' small steps from the k-mesh to the true extrema, and the spin–orbit shift"], "caution": "Some of these results are doubtful; see the notes after them.", "electron_barrier_eV": 0.39, "hole_barrier_eV": 0.94, "hse06_band_gap_eV": 1.34, "interface_energy_J_per_m2": 1.12, "interface_energy_with_no_reservoir_J_per_m2": 1.76, "values_are": "means over the cells", "cells_without_a_result": 0, "barrier_standard_error_eV": 0.07, "barrier_standard_error_is": "from the 0.14 eV by which such a contact's cells usually scatter", "chemical_potentials_against_the_elements_eV": {"In": -0.38, "P": -0.38, "Ni": -0.48, "Si": -0.48}, "cells": [{"contact_face": "(110)", "contact_strains_percent": [6.0, -3.3], "area_angstrom2": 69.7, "formula": "In32Ni36P36Si30", "electron_barrier_eV": 0.32, "hole_barrier_eV": 1.01, "interface_energy_J_per_m2": 1.04, "k_mesh": [4, 4, 1], "largest_force_eV_per_angstrom": 0.053, "relaxation_settled": true, "thickest_mixed_layer_angstrom": 0.0, "contact_atoms": 66, "contact_atoms_over_3.6_angstrom_from_the_semiconductors": 40, "structure_from_the_learned_potential": {"lattice_angstrom": [[8.349, 0.0, 0.0], [0.0, 8.349, 0.0], [-2.735, -2.741, 36.271]], "species": ["Si", "Si", "Ni", "Ni", "Ni", "Ni", "Si", "Si", "Si", "Si", "Ni", "Ni", "Ni", "Ni", "Si", "Si", "Si", "Ni", "Ni", "Ni", "Ni", "P", "P", "P", "P", "In", "In", "In", "In", "P", "P", "P", "P", "In", "In", "In", "In", "P", "P", "P", "P", "In", "In", "In", "In", "P", "P", "P", "P", "In", "In", "In", "In", "P", "P", "P", "P", "In", "In", "In", "In", "P", "P", "P", "P", "In", "In", "In", "In", "P", "P", "P", "P", "In", "In", "In", "In", "P", "P", "P", "P", "In", "In", "In", "In", "P", "P", "P", "P", "Ni", "Ni", "Ni", "Ni", "Si", "Si", "Si", "Ni", "Ni", "Ni", "Ni", "Si", "Si", "Si", "Si", "Ni", "Ni", "Ni", "Ni", "Si", "Si", "Si", "Si", "Ni", "Ni", "Ni", "Ni", "Si", "Si", "Si", "Si", "Ni", "Ni", "Ni", "Ni", "Si", "Si", "Si", "Si", "Ni", "Ni", "Ni", "Ni", "Si", "Si"], "cartesian_positions_angstrom": [[2.423, 7.242, -15.928], [6.622, 3.042, -15.875], [1.4, 1.001, -15.461], [5.582, 5.217, -15.467], [5.636, 1.021, -15.379], [1.484, 5.202, -15.387], [3.6, 4.133, -14.964], [7.7, 0.019, -14.886], [1.274, 3.055, -14.52], [5.538, 7.284, -14.447], [3.456, 6.323, -14.125], [3.363, 2.029, -14.071], [7.562, 6.2, -14.064], [7.604, 2.126, -14.036], [2.245, 8.304, -13.605], [6.34, 4.126, -13.589], [2.065, 4.94, -13.038], [4.313, 0.011, -12.839], [0.155, 8.329, -12.787], [0.078, 4.118, -12.806], [4.223, 4.209, -12.769], [4.194, 2.095, -11.958], [0.097, 6.263, -11.946], [-0.001, 2.026, -11.861], [4.247, 6.33, -11.846], [2.142, 2.132, -10.411], [6.272, 2.005, -10.389], [6.37, 6.195, -10.353], [2.184, 6.36, -10.258], [6.26, 4.104, -8.88], [2.084, 4.2, -8.873], [6.261, 8.295, -8.857], [2.082, 0.092, -8.823], [4.172, 4.174, -7.398], [4.18, 8.347, -7.371], [-0.003, 4.167, -7.399], [-0.015, 8.356, -7.368], [4.174, 6.253, -5.907], [4.178, 2.093, -5.908], [0.0, 6.253, -5.912], [-0.001, 2.095, -5.902], [6.262, 2.087, -4.428], [6.262, 6.262, -4.428], [2.087, 2.087, -4.428], [2.087, 6.262, -4.428], [6.262, 4.174, -2.952], [6.262, 0.0, -2.952], [2.087, 4.174, -2.952], [2.087, 0.0, -2.952], [0.0, 8.349, -1.476], [0.0, 4.174, -1.476], [4.174, 8.349, -1.476], [4.174, 4.174, -1.476], [0.0, 2.087, 0.0], [0.0, 6.262, 0.0], [4.174, 2.087, 0.0], [4.174, 6.262, 0.0], [2.087, 6.262, 1.476], [2.087, 2.087, 1.476], [6.262, 6.262, 1.476], [6.262, 2.087, 1.476], [2.087, 0.0, 2.952], [2.087, 4.174, 2.952], [6.262, 0.0, 2.952], [6.262, 4.174, 2.952], [4.174, 4.174, 4.428], [4.174, 8.349, 4.428], [0.0, 4.174, 4.428], [0.0, 0.0, 4.428], [4.182, 6.262, 5.913], [4.182, 2.087, 5.907], [-0.009, 6.262, 5.902], [-0.007, 2.084, 5.907], [6.261, 2.09, 7.398], [6.268, 6.266, 7.4], [2.087, 2.084, 7.369], [2.079, 6.277, 7.369], [1.986, 4.18, 8.824], [2.138, 8.353, 8.856], [6.224, 4.178, 8.873], [6.329, 8.353, 8.882], [4.064, 4.077, 10.262], [4.237, 8.243, 10.353], [0.08, 8.338, 10.39], [8.29, 4.115, 10.409], [4.097, 2.015, 11.852], [0.066, 6.257, 11.858], [4.177, 6.164, 11.942], [8.328, 2.065, 11.962], [6.215, 2.037, 12.779], [6.321, 6.178, 12.795], [2.11, 6.101, 12.78], [2.063, 1.946, 12.843], [5.492, 4.196, 13.056], [6.305, 8.263, 13.583], [2.117, 4.014, 13.614], [8.306, 7.0, 14.031], [4.231, 7.036, 14.065], [0.042, 2.897, 14.073], [4.102, 2.799, 14.126], [3.144, 0.71, 14.444], [7.368, 4.989, 14.533], [2.064, 6.884, 14.884], [6.288, 2.658, 14.979], [5.219, 4.769, 15.401], [1.059, 0.604, 15.376], [1.071, 4.839, 15.481], [5.212, 0.668, 15.461], [7.382, 7.974, 15.872], [3.181, 3.823, 15.938], [5.084, 6.871, 16.238], [0.896, 2.679, 16.228], [7.182, 5.837, 16.745], [3.025, 1.671, 16.694], [3.039, 5.905, 16.769], [7.224, 1.682, 16.817], [6.176, 3.81, 17.286], [1.995, 7.996, 17.242], [0.918, 5.687, 17.678], [5.079, 1.518, 17.66], [4.039, 3.602, 18.152], [8.215, 7.769, 18.127], [8.27, 3.638, 18.137], [4.079, 7.823, 18.136], [2.005, 2.595, 18.597], [6.157, 6.772, 18.616], [3.848, 5.697, 19.014], [8.064, 1.503, 19.01], [5.953, 4.648, 19.511], [1.827, 0.454, 19.464], [1.838, 4.658, 19.577], [6.024, 0.503, 19.533], [4.999, 2.597, 20.043], [0.823, 6.784, 20.038]]}, "structure_relaxed_in_r2scan": {"lattice_angstrom": [[8.349, 0.0, 0.0], [0.0, 8.349, 0.0], [-2.692, -2.675, 36.257]], "species": ["Si", "Si", "Ni", "Ni", "Ni", "Ni", "Si", "Si", "Si", "Si", "Ni", "Ni", "Ni", "Ni", "Si", "Si", "Si", "Ni", "Ni", "Ni", "Ni", "P", "P", "P", "P", "In", "In", "In", "In", "P", "P", "P", "P", "In", "In", "In", "In", "P", "P", "P", "P", "In", "In", "In", "In", "P", "P", "P", "P", "In", "In", "In", "In", "P", "P", "P", "P", "In", "In", "In", "In", "P", "P", "P", "P", "In", "In", "In", "In", "P", "P", "P", "P", "In", "In", "In", "In", "P", "P", "P", "P", "In", "In", "In", "In", "P", "P", "P", "P", "Ni", "Ni", "Ni", "Ni", "Si", "Si", "Si", "Ni", "Ni", "Ni", "Ni", "Si", "Si", "Si", "Si", "Ni", "Ni", "Ni", "Ni", "Si", "Si", "Si", "Si", "Ni", "Ni", "Ni", "Ni", "Si", "Si", "Si", "Si", "Ni", "Ni", "Ni", "Ni", "Si", "Si", "Si", "Si", "Ni", "Ni", "Ni", "Ni", "Si", "Si"], "cartesian_positions_angstrom": [[2.421, 7.257, -15.895], [6.622, 3.025, -15.858], [1.408, 1.003, -15.462], [5.596, 5.205, -15.467], [5.626, 0.99, -15.379], [1.524, 5.202, -15.441], [3.627, 4.109, -14.993], [7.697, 0.015, -14.897], [1.242, 3.065, -14.543], [5.564, 7.265, -14.435], [3.471, 6.298, -14.112], [3.342, 2.042, -14.047], [7.588, 6.189, -14.097], [7.599, 2.11, -14.022], [2.238, 8.305, -13.572], [6.359, 4.114, -13.588], [2.073, 4.849, -13.104], [4.318, 0.007, -12.857], [0.148, 8.319, -12.8], [0.066, 4.087, -12.752], [4.238, 4.21, -12.763], [4.202, 2.082, -11.958], [0.122, 6.266, -11.956], [-0.032, 1.988, -11.851], [4.258, 6.342, -11.857], [2.134, 2.146, -10.428], [6.264, 2.027, -10.37], [6.397, 6.233, -10.367], [2.197, 6.366, -10.266], [6.253, 4.141, -8.895], [2.08, 4.207, -8.887], [6.254, 8.312, -8.857], [2.079, 0.103, -8.84], [4.167, 4.185, -7.404], [4.17, 8.351, -7.373], [-0.008, 4.175, -7.405], [-0.013, 8.36, -7.373], [4.172, 6.26, -5.904], [4.178, 2.1, -5.909], [-0.001, 6.259, -5.911], [-0.002, 2.1, -5.904], [6.262, 2.087, -4.428], [6.262, 6.262, -4.428], [2.087, 2.087, -4.428], [2.087, 6.262, -4.428], [6.262, 4.174, -2.952], [6.262, 0.0, -2.952], [2.087, 4.174, -2.952], [2.087, 0.0, -2.952], [0.0, 8.349, -1.476], [0.0, 4.174, -1.476], [4.174, 8.349, -1.476], [4.174, 4.174, -1.476], [0.0, 2.087, 0.0], [0.0, 6.262, 0.0], [4.174, 2.087, 0.0], [4.174, 6.262, 0.0], [2.087, 6.262, 1.476], [2.087, 2.087, 1.476], [6.262, 6.262, 1.476], [6.262, 2.087, 1.476], [2.087, 0.0, 2.952], [2.087, 4.174, 2.952], [6.262, 0.0, 2.952], [6.262, 4.174, 2.952], [4.174, 4.174, 4.428], [4.174, 8.349, 4.428], [0.0, 4.174, 4.428], [0.0, 0.0, 4.428], [4.172, 6.263, 5.912], [4.173, 2.09, 5.903], [-0.018, 6.263, 5.904], [-0.017, 2.084, 5.908], [6.248, 2.096, 7.402], [6.255, 6.271, 7.407], [2.08, 2.092, 7.371], [2.07, 6.272, 7.376], [1.97, 4.178, 8.841], [2.119, 8.358, 8.855], [6.213, 4.182, 8.888], [6.292, 8.362, 8.895], [4.053, 4.066, 10.272], [4.198, 8.223, 10.364], [0.057, 8.348, 10.37], [8.272, 4.117, 10.428], [4.063, 2.005, 11.866], [0.095, 6.288, 11.841], [4.168, 6.146, 11.941], [8.319, 2.053, 11.968], [6.198, 2.024, 12.779], [6.343, 6.186, 12.732], [2.109, 6.104, 12.782], [2.05, 1.941, 12.873], [5.562, 4.193, 13.136], [6.3, 8.242, 13.574], [2.105, 4.021, 13.589], [8.311, 7.002, 14.009], [4.235, 7.01, 14.088], [0.008, 2.908, 14.061], [4.108, 2.782, 14.124], [3.148, 0.676, 14.431], [7.34, 5.024, 14.563], [2.058, 6.877, 14.886], [6.288, 2.629, 15.012], [5.196, 4.721, 15.472], [1.07, 0.604, 15.36], [1.05, 4.827, 15.485], [5.206, 0.639, 15.461], [7.385, 7.956, 15.856], [3.137, 3.813, 15.918], [5.092, 6.848, 16.261], [0.874, 2.67, 16.226], [7.198, 5.829, 16.775], [3.04, 1.664, 16.674], [3.041, 5.891, 16.771], [7.233, 1.641, 16.839], [6.204, 3.787, 17.306], [1.993, 7.994, 17.215], [0.938, 5.688, 17.692], [5.088, 1.521, 17.659], [4.062, 3.634, 18.117], [8.227, 7.775, 18.126], [8.284, 3.644, 18.166], [4.08, 7.837, 18.131], [2.045, 2.619, 18.57], [6.163, 6.78, 18.614], [3.87, 5.719, 19.017], [8.124, 1.505, 19.0], [5.998, 4.672, 19.517], [1.896, 0.481, 19.409], [1.87, 4.675, 19.58], [6.063, 0.515, 19.507], [5.051, 2.624, 20.003], [0.864, 6.841, 20.038]]}}, {"contact_face": "(001)", "contact_strains_percent": [5.0, -2.9], "area_angstrom2": 104.6, "formula": "In48Ni60P56Si47", "electron_barrier_eV": 0.34, "hole_barrier_eV": 0.99, "interface_energy_J_per_m2": 1.12, "rough_electron_barriers_at_the_semiconductors_upper_and_lower_faces_from_the_field_in_its_middle_eV": [0.28, 0.41], "k_mesh": [4, 2, 1], "largest_force_eV_per_angstrom": 0.105, "relaxation_settled": true, "thickest_mixed_layer_angstrom": 1.1, "contact_atoms": 107, "contact_atoms_over_3.6_angstrom_from_the_semiconductors": 50, "structure_from_the_learned_potential": {"lattice_angstrom": [[8.349, 0.0, 0.0], [0.0, 12.523, 0.0], [-0.936, -3.313, 37.238]], "species": ["Ni", "Ni", "Ni", "Ni", "Ni", "Ni", "Si", "Si", "Si", "Si", "Si", "Si", "Si", "Si", "Si", "Si", "Si", "P", "Ni", "Ni", "Ni", "Ni", "Ni", "Ni", "Ni", "Ni", "Ni", "Ni", "Ni", "Ni", "P", "P", "P", "P", "P", "P", "In", "In", "In", "In", "In", "In", "P", "P", "P", "P", "P", "P", "In", "In", "In", "In", "In", "In", "P", "P", "P", "P", "P", "P", "In", "In", "In", "In", "In", "In", "P", "P", "P", "P", "P", "P", "In", "In", "In", "In", "In", "In", "P", "P", "P", "P", "P", "P", "In", "In", "In", "In", "In", "In", "P", "P", "P", "P", "P", "P", "In", "In", "In", "In", "In", "In", "P", "P", "P", "P", "P", "P", "In", "In", "In", "In", "In", "In", "P", "P", "P", "P", "P", "P", "In", "In", "In", "In", "In", "In", "P", "P", "P", "P", "P", "P", "P", "Ni", "Ni", "Ni", "Ni", "Ni", "Ni", "Ni", "Ni", "Ni", "Ni", "Ni", "Ni", "Si", "Si", "Si", "Si", "Si", "Si", "Si", "Si", "Si", "Si", "Si", "Si", "Ni", "Ni", "Ni", "Ni", "Ni", "Ni", "Ni", "Ni", "Ni", "Ni", "Ni", "Ni", "Si", "Si", "Si", "Si", "Si", "Si", "Si", "Si", "Si", "Si", "Si", "Si", "Ni", "Ni", "Ni", "Ni", "Ni", "Ni", "Ni", "Ni", "Ni", "Ni", "Ni", "Ni", "Si", "Si", "Si", "Si", "Si", "Si", "Si", "Si", "Si", "Si", "Si", "Si", "Ni", "Ni", "Ni", "Ni", "Ni", "Ni"], "cartesian_positions_angstrom": [[6.834, 7.387, -15.56], [4.046, 3.1, -15.537], [1.324, 11.446, -15.52], [4.098, 9.319, -15.465], [6.842, 1.017, -15.46], [1.23, 5.188, -15.448], [6.312, 3.34, -15.018], [0.732, 1.171, -15.032], [0.765, 7.535, -14.932], [6.353, 9.68, -14.932], [3.512, 5.478, -14.892], [3.519, 11.641, -14.878], [3.009, 1.705, -14.01], [5.874, 6.21, -13.932], [0.543, 10.119, -13.914], [5.946, 12.153, -13.9], [3.15, 7.879, -13.816], [0.236, 4.001, -13.806], [2.527, 4.009, -13.555], [5.326, 1.959, -13.569], [8.123, 6.174, -13.478], [8.175, 12.373, -13.428], [5.341, 8.456, -13.305], [2.852, 10.103, -13.243], [6.482, 4.273, -12.962], [1.032, 2.101, -12.983], [1.114, 8.255, -12.789], [4.003, -0.017, -12.818], [6.935, 10.261, -12.752], [4.069, 6.015, -12.631], [4.379, 3.67, -12.495], [7.329, 7.851, -12.258], [4.679, 10.516, -12.081], [8.196, 1.104, -11.493], [4.34, 1.706, -11.428], [8.309, 11.431, -11.371], [2.381, 6.294, -10.725], [5.738, 6.446, -10.604], [2.227, 10.381, -10.596], [2.036, 1.956, -10.262], [6.187, 10.526, -10.006], [6.347, 2.031, -9.959], [2.063, 8.297, -9.049], [2.057, 4.228, -9.052], [6.304, 4.355, -8.974], [6.185, 8.306, -8.821], [2.202, 12.372, -8.812], [6.264, 12.518, -8.485], [4.117, 12.542, -7.192], [4.155, 4.214, -7.51], [4.073, 8.348, -7.394], [0.147, 12.469, -7.297], [0.036, 4.222, -7.455], [0.017, 8.307, -7.46], [4.163, 2.188, -5.901], [4.156, 6.249, -5.939], [4.158, 10.391, -5.858], [0.023, 2.117, -5.939], [0.014, 6.261, -5.923], [0.017, 10.356, -5.896], [6.262, 10.436, -4.428], [6.262, 2.087, -4.428], [6.262, 6.262, -4.428], [2.087, 10.436, -4.428], [2.087, 2.087, -4.428], [2.087, 6.262, -4.428], [6.262, 0.0, -2.952], [6.262, 4.174, -2.952], [6.262, 8.349, -2.952], [2.087, 0.0, -2.952], [2.087, 4.174, -2.952], [2.087, 8.349, -2.952], [0.0, 8.349, -1.476], [0.0, 12.524, -1.476], [0.0, 4.174, -1.476], [4.174, 8.349, -1.476], [4.174, 12.524, -1.476], [4.174, 4.174, -1.476], [0.0, 10.436, 0.0], [0.0, 2.087, 0.0], [0.0, 6.262, 0.0], [4.174, 10.436, 0.0], [4.174, 2.087, 0.0], [4.174, 6.262, 0.0], [2.087, 6.262, 1.476], [2.087, 10.436, 1.476], [2.087, 2.087, 1.476], [6.262, 6.262, 1.476], [6.262, 10.436, 1.476], [6.262, 2.087, 1.476], [2.087, 8.349, 2.952], [2.087, 0.0, 2.952], [2.087, 4.174, 2.952], [6.262, 8.349, 2.952], [6.262, 0.0, 2.952], [6.262, 4.174, 2.952], [4.174, 4.174, 4.428], [4.174, 8.349, 4.428], [4.174, 12.524, 4.428], [0.0, 4.174, 4.428], [0.0, 8.349, 4.428], [0.0, 0.0, 4.428], [4.154, 6.234, 5.912], [4.191, 10.437, 5.897], [4.136, 2.113, 5.915], [0.03, 6.244, 5.898], [0.033, 10.453, 5.934], [-0.025, 2.086, 5.917], [6.229, 2.148, 7.378], [6.273, 6.206, 7.316], [6.265, 10.442, 7.37], [2.048, 2.121, 7.41], [2.082, 6.176, 7.422], [2.138, 10.516, 7.405], [6.353, 8.288, 8.758], [2.206, 8.351, 8.778], [6.16, 0.039, 8.814], [2.295, 0.079, 8.927], [6.243, 4.21, 8.912], [1.836, 4.128, 9.022], [0.018, 0.014, 10.015], [4.062, 4.063, 10.245], [0.126, 8.126, 10.207], [4.294, 8.116, 10.241], [4.366, 0.173, 10.708], [8.101, 4.222, 10.781], [0.138, 10.39, 11.452], [3.276, 6.193, 11.676], [7.852, 6.667, 12.23], [4.82, 2.523, 12.243], [8.007, 0.997, 12.353], [5.042, 9.269, 12.377], [1.981, 10.829, 12.561], [4.179, 11.306, 12.863], [4.554, 4.811, 12.844], [7.049, 2.936, 12.859], [1.627, 7.039, 12.903], [7.209, 9.222, 12.928], [1.744, 0.604, 13.058], [0.295, 4.886, 13.391], [5.968, 0.738, 13.427], [5.943, 7.079, 13.42], [0.041, 11.406, 13.552], [3.059, 9.158, 13.59], [3.092, 2.749, 13.613], [0.803, 2.618, 13.902], [3.661, 6.758, 13.96], [6.188, 11.023, 14.024], [0.815, 8.819, 14.072], [6.419, 4.784, 14.078], [3.701, 0.593, 14.146], [1.207, 6.237, 14.995], [4.012, 4.212, 15.019], [6.78, 2.174, 15.045], [6.806, 8.388, 15.064], [3.958, 10.512, 15.146], [1.166, 0.025, 15.192], [1.742, 3.953, 15.527], [4.548, 8.118, 15.564], [1.721, 10.224, 15.649], [7.255, 12.341, 15.638], [7.326, 6.087, 15.655], [4.587, 1.892, 15.7], [5.922, 4.004, 16.278], [5.915, 10.233, 16.235], [3.152, 6.048, 16.185], [0.336, 1.909, 16.222], [3.125, 12.337, 16.33], [0.385, 8.118, 16.27], [5.388, 6.342, 16.812], [5.384, 0.061, 16.869], [2.633, 8.379, 16.788], [8.189, 4.231, 16.791], [2.599, 2.172, 16.793], [8.147, 10.51, 16.817], [7.777, 6.791, 17.848], [7.748, 0.552, 17.81], [4.973, 8.869, 17.779], [2.2, 4.694, 17.732], [4.986, 2.644, 17.858], [2.177, 10.959, 17.854], [7.208, 9.147, 18.353], [7.242, 2.883, 18.359], [4.44, 11.218, 18.379], [1.691, 7.018, 18.338], [4.438, 4.976, 18.33], [1.648, 0.809, 18.347], [5.832, 7.062, 19.009], [5.83, 0.802, 19.053], [3.066, 9.114, 18.993], [0.308, 4.936, 18.997], [3.031, 2.892, 18.994], [0.248, 11.236, 19.019], [6.391, 4.749, 19.501], [6.361, 10.974, 19.588], [3.589, 6.777, 19.583], [0.793, 2.599, 19.597], [3.573, 0.554, 19.55], [0.8, 8.846, 19.499], [6.774, 8.411, 20.562], [6.764, 2.198, 20.562], [3.995, 10.475, 20.565], [1.256, 6.287, 20.55], [3.977, 4.253, 20.514], [1.199, 0.082, 20.549], [7.348, 6.069, 21.11], [7.32, 12.322, 21.142], [4.515, 8.151, 21.129], [1.747, 3.96, 21.131], [4.51, 1.93, 21.119], [1.748, 10.202, 21.026]]}, "structure_relaxed_in_r2scan": {"lattice_angstrom": [[8.349, 0.0, 0.0], [0.0, 12.523, 0.0], [-0.937, -3.306, 37.252]], "species": ["Ni", "Ni", "Ni", "Ni", "Ni", "Ni", "Si", "Si", "Si", "Si", "Si", "Si", "Si", "Si", "Si", "Si", "Si", "P", "Ni", "Ni", "Ni", "Ni", "Ni", "Ni", "Ni", "Ni", "Ni", "Ni", "Ni", "Ni", "P", "P", "P", "P", "P", "P", "In", "In", "In", "In", "In", "In", "P", "P", "P", "P", "P", "P", "In", "In", "In", "In", "In", "In", "P", "P", "P", "P", "P", "P", "In", "In", "In", "In", "In", "In", "P", "P", "P", "P", "P", "P", "In", "In", "In", "In", "In", "In", "P", "P", "P", "P", "P", "P", "In", "In", "In", "In", "In", "In", "P", "P", "P", "P", "P", "P", "In", "In", "In", "In", "In", "In", "P", "P", "P", "P", "P", "P", "In", "In", "In", "In", "In", "In", "P", "P", "P", "P", "P", "P", "In", "In", "In", "In", "In", "In", "P", "P", "P", "P", "P", "P", "P", "Ni", "Ni", "Ni", "Ni", "Ni", "Ni", "Ni", "Ni", "Ni", "Ni", "Ni", "Ni", "Si", "Si", "Si", "Si", "Si", "Si", "Si", "Si", "Si", "Si", "Si", "Si", "Ni", "Ni", "Ni", "Ni", "Ni", "Ni", "Ni", "Ni", "Ni", "Ni", "Ni", "Ni", "Si", "Si", "Si", "Si", "Si", "Si", "Si", "Si", "Si", "Si", "Si", "Si", "Ni", "Ni", "Ni", "Ni", "Ni", "Ni", "Ni", "Ni", "Ni", "Ni", "Ni", "Ni", "Si", "Si", "Si", "Si", "Si", "Si", "Si", "Si", "Si", "Si", "Si", "Si", "Ni", "Ni", "Ni", "Ni", "Ni", "Ni"], "cartesian_positions_angstrom": [[6.812, 7.376, -15.555], [4.032, 3.069, -15.553], [1.276, 11.458, -15.565], [4.085, 9.306, -15.47], [6.809, 1.02, -15.463], [1.227, 5.184, -15.453], [6.29, 3.352, -14.996], [0.724, 1.164, -15.016], [0.756, 7.541, -14.943], [6.354, 9.67, -14.921], [3.523, 5.466, -14.888], [3.468, 11.614, -14.863], [2.986, 1.651, -14.027], [5.881, 6.156, -13.949], [0.592, 10.155, -13.894], [5.932, 12.136, -13.892], [3.146, 7.824, -13.812], [0.232, 4.011, -13.784], [2.555, 3.959, -13.608], [5.304, 1.972, -13.54], [8.127, 6.188, -13.479], [8.148, 12.362, -13.42], [5.361, 8.417, -13.323], [2.913, 10.02, -13.197], [6.493, 4.268, -12.936], [1.024, 2.118, -12.981], [1.103, 8.26, -12.807], [4.011, -0.026, -12.81], [6.964, 10.22, -12.715], [4.077, 5.994, -12.637], [4.374, 3.693, -12.479], [7.341, 7.847, -12.227], [4.729, 10.518, -12.106], [8.178, 1.147, -11.499], [4.336, 1.708, -11.422], [8.314, 11.491, -11.367], [2.42, 6.321, -10.718], [5.684, 6.482, -10.606], [2.212, 10.386, -10.644], [2.027, 1.982, -10.262], [6.21, 10.521, -10.008], [6.34, 2.039, -9.945], [2.068, 8.326, -9.05], [2.063, 4.25, -9.051], [6.315, 4.374, -8.991], [6.184, 8.312, -8.81], [2.198, 12.38, -8.834], [6.266, 12.514, -8.488], [4.109, 12.544, -7.2], [4.167, 4.22, -7.524], [4.07, 8.361, -7.392], [0.153, 12.468, -7.294], [0.035, 4.234, -7.46], [0.022, 8.309, -7.464], [4.167, 2.191, -5.902], [4.158, 6.253, -5.935], [4.156, 10.402, -5.853], [0.019, 2.123, -5.938], [0.013, 6.268, -5.916], [0.016, 10.357, -5.892], [6.262, 10.436, -4.428], [6.262, 2.087, -4.428], [6.262, 6.262, -4.428], [2.087, 10.436, -4.428], [2.087, 2.087, -4.428], [2.087, 6.262, -4.428], [6.262, 0.0, -2.952], [6.262, 4.174, -2.952], [6.262, 8.349, -2.952], [2.087, 0.0, -2.952], [2.087, 4.174, -2.952], [2.087, 8.349, -2.952], [0.0, 8.349, -1.476], [0.0, 12.524, -1.476], [0.0, 4.174, -1.476], [4.174, 8.349, -1.476], [4.174, 12.524, -1.476], [4.174, 4.174, -1.476], [0.0, 10.436, 0.0], [0.0, 2.087, 0.0], [0.0, 6.262, 0.0], [4.174, 10.436, 0.0], [4.174, 2.087, 0.0], [4.174, 6.262, 0.0], [2.087, 6.262, 1.476], [2.087, 10.436, 1.476], [2.087, 2.087, 1.476], [6.262, 6.262, 1.476], [6.262, 10.436, 1.476], [6.262, 2.087, 1.476], [2.087, 8.349, 2.952], [2.087, 0.0, 2.952], [2.087, 4.174, 2.952], [6.262, 8.349, 2.952], [6.262, 0.0, 2.952], [6.262, 4.174, 2.952], [4.174, 4.174, 4.428], [4.174, 8.349, 4.428], [4.174, 12.524, 4.428], [0.0, 4.174, 4.428], [0.0, 8.349, 4.428], [0.0, 0.0, 4.428], [4.158, 6.242, 5.91], [4.191, 10.434, 5.894], [4.131, 2.111, 5.91], [0.04, 6.249, 5.892], [0.037, 10.451, 5.928], [-0.016, 2.087, 5.912], [6.227, 2.133, 7.366], [6.285, 6.218, 7.316], [6.271, 10.424, 7.369], [2.052, 2.119, 7.424], [2.087, 6.186, 7.434], [2.14, 10.525, 7.412], [6.395, 8.283, 8.786], [2.214, 8.358, 8.788], [6.181, 0.024, 8.803], [2.309, 0.08, 8.94], [6.256, 4.205, 8.881], [1.842, 4.137, 9.044], [0.028, -0.007, 10.024], [4.094, 4.083, 10.226], [0.168, 8.147, 10.26], [4.314, 8.106, 10.228], [4.403, 0.108, 10.708], [8.084, 4.119, 10.778], [0.198, 10.408, 11.483], [3.289, 6.217, 11.682], [7.849, 6.585, 12.203], [4.767, 2.536, 12.232], [7.966, 1.125, 12.264], [5.098, 9.298, 12.322], [2.073, 10.937, 12.514], [4.27, 11.286, 12.873], [4.518, 4.767, 12.832], [6.981, 3.006, 12.858], [1.605, 7.046, 12.878], [7.227, 9.235, 12.927], [1.634, 0.654, 13.093], [0.292, 4.889, 13.447], [5.898, 0.809, 13.409], [5.958, 7.088, 13.421], [0.19, 11.208, 13.669], [3.092, 9.171, 13.557], [3.062, 2.722, 13.644], [0.751, 2.64, 13.898], [3.656, 6.773, 13.953], [6.249, 11.067, 13.995], [0.83, 8.82, 14.093], [6.389, 4.804, 14.089], [3.629, 0.542, 14.146], [1.195, 6.273, 14.986], [3.977, 4.223, 15.013], [6.746, 2.221, 15.026], [6.81, 8.403, 15.055], [3.968, 10.533, 15.115], [1.185, 0.034, 15.189], [1.715, 3.958, 15.539], [4.539, 8.126, 15.567], [1.726, 10.211, 15.674], [7.246, 12.362, 15.618], [7.296, 6.095, 15.675], [4.558, 1.87, 15.692], [5.883, 4.011, 16.297], [5.91, 10.229, 16.231], [3.125, 6.062, 16.189], [0.31, 1.908, 16.219], [3.12, 12.327, 16.364], [0.375, 8.099, 16.287], [5.368, 6.365, 16.829], [5.382, 0.062, 16.863], [2.629, 8.394, 16.794], [8.164, 4.238, 16.788], [2.584, 2.177, 16.782], [8.144, 10.53, 16.796], [7.773, 6.77, 17.853], [7.746, 0.544, 17.802], [4.978, 8.863, 17.782], [2.204, 4.682, 17.732], [4.978, 2.619, 17.843], [2.186, 10.932, 17.864], [7.216, 9.147, 18.339], [7.242, 2.882, 18.357], [4.461, 11.203, 18.379], [1.699, 7.002, 18.336], [4.451, 4.968, 18.338], [1.652, 0.798, 18.343], [5.838, 7.057, 19.038], [5.84, 0.798, 19.06], [3.07, 9.098, 18.996], [0.312, 4.935, 19.008], [3.032, 2.885, 18.99], [0.246, 11.239, 19.007], [6.393, 4.723, 19.523], [6.365, 10.96, 19.61], [3.594, 6.757, 19.59], [0.794, 2.589, 19.599], [3.575, 0.515, 19.551], [0.796, 8.82, 19.492], [6.74, 8.448, 20.557], [6.76, 2.206, 20.571], [3.974, 10.474, 20.556], [1.248, 6.312, 20.556], [3.964, 4.254, 20.514], [1.182, 0.092, 20.551], [7.334, 6.064, 21.119], [7.305, 12.311, 21.185], [4.491, 8.135, 21.153], [1.741, 3.956, 21.145], [4.494, 1.912, 21.108], [1.723, 10.194, 21.009]]}}, {"contact_face": "(001)", "contact_strains_percent": [5.4, -3.3], "area_angstrom2": 87.1, "formula": "In40Ni62P46Si50", "electron_barrier_eV": 0.45, "hole_barrier_eV": 0.88, "interface_energy_J_per_m2": 1.14, "rough_electron_barriers_at_the_semiconductors_upper_and_lower_faces_from_the_field_in_its_middle_eV": [0.37, 0.54], "k_mesh": [6, 2, 1], "largest_force_eV_per_angstrom": 0.069, "relaxation_settled": true, "thickest_mixed_layer_angstrom": 0.5, "contact_atoms": 112, "contact_atoms_over_3.6_angstrom_from_the_semiconductors": 68, "structure_from_the_learned_potential": {"lattice_angstrom": [[4.174, 4.174, 0.0], [-12.523, 8.349, 0.0], [-0.061, -2.014, 40.227]], "species": ["Ni", "Ni", "Ni", "Ni", "Ni", "Si", "Si", "Si", "Si", "Si", "Si", "Si", "Si", "Si", "Si", "Ni", "Ni", "Ni", "Ni", "Ni", "Ni", "Ni", "Ni", "Ni", "Ni", "P", "P", "Ni", "P", "P", "P", "In", "In", "In", "In", "In", "P", "P", "P", "P", "P", "In", "In", "In", "In", "In", "P", "P", "P", "P", "P", "In", "In", "In", "In", "In", "P", "P", "P", "P", "P", "In", "In", "In", "In", "In", "P", "P", "P", "P", "P", "In", "In", "In", "In", "In", "P", "P", "P", "P", "P", "In", "In", "In", "In", "In", "P", "P", "P", "P", "P", "In", "In", "In", "In", "In", "P", "P", "P", "P", "P", "In", "In", "In", "In", "In", "P", "P", "P", "P", "P", "P", "Ni", "Ni", "Ni", "Ni", "Ni", "Ni", "Ni", "Ni", "Ni", "Ni", "Ni", "Si", "Si", "Si", "Si", "Si", "Si", "Si", "Si", "Si", "Si", "Ni", "Ni", "Ni", "Ni", "Ni", "Ni", "Ni", "Ni", "Ni", "Ni", "Si", "Si", "Si", "Si", "Si", "Si", "Si", "Si", "Si", "Si", "Ni", "Ni", "Ni", "Ni", "Ni", "Ni", "Ni", "Ni", "Ni", "Ni", "Si", "Si", "Si", "Si", "Si", "Si", "Si", "Si", "Si", "Si", "Ni", "Ni", "Ni", "Ni", "Ni", "Ni", "Ni", "Ni", "Ni", "Ni", "Si", "Si", "Si", "Si", "Si", "Si", "Si", "Si", "Si", "Si", "Ni", "Ni", "Ni", "Ni", "Ni"], "cartesian_positions_angstrom": [[-3.936, 8.645, -15.709], [-7.253, 9.518, -15.716], [-1.49, 2.809, -15.686], [-4.818, 3.711, -15.648], [1.937, 2.005, -15.687], [0.012, 0.81, -15.128], [-9.18, 8.386, -15.12], [-5.847, 7.516, -15.082], [-2.483, 6.686, -15.048], [0.809, 5.832, -15.054], [-7.749, 6.039, -14.172], [-6.885, 11.186, -14.179], [-1.21, 4.321, -14.072], [2.205, 3.645, -14.103], [-4.446, 5.329, -14.001], [0.273, 2.508, -13.717], [-8.897, 10.112, -13.698], [-5.707, 9.214, -13.619], [-3.261, 3.378, -13.574], [-2.21, 8.332, -13.526], [0.624, 4.918, -12.989], [-9.147, 7.423, -13.0], [-2.464, 5.846, -12.917], [-8.368, 12.496, -12.943], [-5.938, 6.718, -12.899], [-7.561, 8.819, -12.49], [-3.957, 7.397, -12.137], [-8.022, 5.386, -12.026], [-0.331, 6.624, -12.01], [-0.029, 1.824, -11.714], [-8.316, 10.758, -11.547], [-5.773, 10.451, -10.505], [-2.289, 2.042, -10.498], [-6.341, 6.272, -10.337], [-2.301, 6.339, -10.247], [-10.495, 10.367, -10.218], [-2.144, 4.138, -8.934], [-6.228, 8.398, -8.905], [2.031, 4.202, -8.87], [-10.385, 8.245, -8.835], [-6.238, 4.218, -8.775], [-0.012, -0.013, -7.424], [-4.2, 8.367, -7.365], [-8.303, 8.377, -7.39], [-0.05, 4.155, -7.417], [-4.15, 4.155, -7.343], [-0.005, 2.075, -5.924], [-8.342, 6.284, -5.898], [-8.35, 10.45, -5.901], [-0.005, 6.228, -5.901], [-4.168, 6.264, -5.899], [-6.262, 10.436, -4.428], [-2.087, 6.262, -4.428], [-6.262, 6.262, -4.428], [2.087, 2.087, -4.428], [-2.087, 2.087, -4.428], [-10.436, 8.349, -2.952], [-6.262, 4.174, -2.952], [-6.262, 8.349, -2.952], [2.087, 4.174, -2.952], [-2.087, 4.174, -2.952], [-4.174, 8.349, -1.476], [0.0, 4.174, -1.476], [-4.174, 4.174, -1.476], [-8.349, 8.349, -1.476], [0.0, 0.0, -1.476], [-8.349, 6.262, 0.0], [0.0, 6.262, 0.0], [-4.174, 6.262, 0.0], [-8.349, 10.436, 0.0], [0.0, 2.087, 0.0], [-2.087, 6.262, 1.476], [2.087, 2.087, 1.476], [-2.087, 2.087, 1.476], [-6.262, 6.262, 1.476], [-6.262, 10.436, 1.476], [-6.262, 4.174, 2.952], [2.087, 4.174, 2.952], [-2.087, 4.174, 2.952], [-6.262, 8.349, 2.952], [-10.436, 8.349, 2.952], [0.0, 4.174, 4.428], [-8.349, 8.349, 4.428], [0.0, 0.0, 4.428], [-4.174, 4.174, 4.428], [-4.174, 8.349, 4.428], [0.064, 6.271, 5.895], [-8.387, 10.436, 5.922], [-0.018, 2.088, 5.927], [-4.163, 6.261, 5.9], [-8.367, 6.251, 5.901], [2.048, 2.129, 7.431], [-6.269, 6.253, 7.349], [-6.288, 10.401, 7.37], [-2.069, 2.149, 7.468], [-2.035, 6.234, 7.313], [-6.188, 4.142, 8.77], [-10.393, 8.311, 8.822], [-6.279, 8.3, 8.873], [-1.924, 4.279, 8.938], [1.978, 4.231, 8.939], [-8.348, 12.385, 10.201], [-4.083, 4.162, 10.264], [-4.107, 8.115, 10.245], [-8.347, 8.175, 10.428], [0.067, 4.332, 10.773], [-8.833, 10.336, 11.678], [-8.849, 6.023, 11.897], [-5.389, 6.364, 12.052], [-3.007, 2.497, 12.149], [-2.069, 6.865, 12.181], [0.243, 1.26, 12.328], [-7.082, 4.709, 12.591], [-6.917, 10.153, 12.718], [-4.545, 4.129, 12.852], [-0.944, 3.153, 12.867], [1.965, 2.544, 12.927], [-7.288, 7.155, 13.214], [-0.512, 5.795, 13.468], [-5.22, 8.477, 13.495], [-3.756, 6.449, 13.582], [2.631, 4.991, 13.584], [-10.83, 8.43, 13.582], [-8.525, 11.365, 13.933], [-2.467, 4.558, 13.998], [-9.419, 6.602, 14.056], [0.719, 3.867, 14.22], [-5.815, 5.444, 14.262], [-7.078, 8.989, 14.742], [-3.558, 8.167, 15.032], [-4.494, 3.238, 15.054], [-10.424, 10.003, 15.098], [-1.192, 2.417, 15.106], [-2.201, 6.216, 15.624], [-8.973, 8.04, 15.614], [-5.582, 7.157, 15.634], [0.188, 0.427, 15.67], [1.058, 5.479, 15.703], [0.621, 2.956, 16.371], [-8.475, 10.449, 16.157], [-2.678, 3.773, 16.279], [-6.002, 4.615, 16.351], [-5.219, 9.657, 16.134], [-0.772, 4.937, 16.923], [2.557, 4.096, 16.884], [-4.068, 5.79, 16.843], [-7.473, 6.655, 16.819], [-10.797, 7.471, 16.845], [-2.997, 2.158, 17.87], [0.34, 1.279, 17.855], [-2.132, 7.119, 17.833], [-5.505, 8.049, 17.776], [-8.827, 8.869, 17.797], [-4.409, 4.152, 18.382], [-1.076, 3.286, 18.416], [-3.574, 9.167, 18.332], [-6.909, 9.996, 18.356], [2.259, 2.46, 18.403], [-0.656, 5.807, 19.094], [2.676, 4.962, 19.086], [-4.001, 6.664, 19.024], [-7.327, 7.499, 19.02], [-10.652, 8.314, 19.048], [0.757, 3.806, 19.64], [-8.411, 11.337, 19.607], [-2.576, 4.644, 19.624], [-5.915, 5.498, 19.582], [-9.236, 6.325, 19.585], [-4.531, 3.3, 20.586], [-1.198, 2.436, 20.612], [-3.688, 8.304, 20.542], [-7.015, 9.135, 20.56], [-10.364, 9.956, 20.602], [1.041, 5.467, 21.153], [0.235, 0.455, 21.143], [-2.272, 6.303, 21.13], [-5.599, 7.132, 21.11], [-8.927, 7.968, 21.114], [0.642, 2.952, 21.829], [-8.509, 10.48, 21.792], [-2.693, 3.795, 21.823], [-6.034, 4.64, 21.791], [-5.17, 9.639, 21.78], [-0.787, 4.959, 22.409], [2.56, 4.123, 22.355], [-4.104, 5.769, 22.355], [-7.436, 6.628, 22.352], [-10.768, 7.485, 22.352], [-3.022, 2.16, 23.356], [0.332, 1.31, 23.371], [-2.149, 7.179, 23.322], [-5.474, 7.991, 23.303], [-8.819, 8.845, 23.319], [-4.392, 4.155, 23.953], [-1.082, 3.302, 23.934], [-3.563, 9.153, 23.892], [-6.884, 9.99, 23.84], [2.267, 2.48, 23.883]]}, "structure_relaxed_in_r2scan": {"lattice_angstrom": [[4.174, 4.174, 0.0], [-12.523, 8.349, 0.0], [-0.096, -2.027, 40.203]], "species": ["Ni", "Ni", "Ni", "Ni", "Ni", "Si", "Si", "Si", "Si", "Si", "Si", "Si", "Si", "Si", "Si", "Ni", "Ni", "Ni", "Ni", "Ni", "Ni", "Ni", "Ni", "Ni", "Ni", "P", "P", "Ni", "P", "P", "P", "In", "In", "In", "In", "In", "P", "P", "P", "P", "P", "In", "In", "In", "In", "In", "P", "P", "P", "P", "P", "In", "In", "In", "In", "In", "P", "P", "P", "P", "P", "In", "In", "In", "In", "In", "P", "P", "P", "P", "P", "In", "In", "In", "In", "In", "P", "P", "P", "P", "P", "In", "In", "In", "In", "In", "P", "P", "P", "P", "P", "In", "In", "In", "In", "In", "P", "P", "P", "P", "P", "In", "In", "In", "In", "In", "P", "P", "P", "P", "P", "P", "Ni", "Ni", "Ni", "Ni", "Ni", "Ni", "Ni", "Ni", "Ni", "Ni", "Ni", "Si", "Si", "Si", "Si", "Si", "Si", "Si", "Si", "Si", "Si", "Ni", "Ni", "Ni", "Ni", "Ni", "Ni", "Ni", "Ni", "Ni", "Ni", "Si", "Si", "Si", "Si", "Si", "Si", "Si", "Si", "Si", "Si", "Ni", "Ni", "Ni", "Ni", "Ni", "Ni", "Ni", "Ni", "Ni", "Ni", "Si", "Si", "Si", "Si", "Si", "Si", "Si", "Si", "Si", "Si", "Ni", "Ni", "Ni", "Ni", "Ni", "Ni", "Ni", "Ni", "Ni", "Ni", "Si", "Si", "Si", "Si", "Si", "Si", "Si", "Si", "Si", "Si", "Ni", "Ni", "Ni", "Ni", "Ni"], "cartesian_positions_angstrom": [[-3.922, 8.667, -15.697], [-7.248, 9.517, -15.697], [-1.429, 2.828, -15.67], [-4.774, 3.724, -15.653], [1.978, 2.015, -15.666], [0.079, 0.808, -15.102], [-9.149, 8.361, -15.077], [-5.82, 7.514, -15.081], [-2.434, 6.685, -15.044], [0.867, 5.843, -15.059], [-7.743, 6.046, -14.15], [-6.874, 11.184, -14.166], [-1.178, 4.319, -14.033], [2.234, 3.673, -14.089], [-4.411, 5.339, -14.0], [0.318, 2.51, -13.672], [-8.91, 10.121, -13.668], [-5.721, 9.207, -13.617], [-3.231, 3.379, -13.584], [-2.167, 8.32, -13.506], [0.66, 4.963, -12.983], [-9.151, 7.405, -12.945], [-2.432, 5.859, -12.903], [-8.344, 12.488, -12.922], [-5.92, 6.693, -12.925], [-7.56, 8.799, -12.497], [-3.965, 7.351, -12.098], [-8.022, 5.349, -12.032], [-0.354, 6.666, -12.046], [-0.075, 1.808, -11.692], [-8.386, 10.755, -11.551], [-5.809, 10.446, -10.542], [-2.313, 2.074, -10.48], [-6.284, 6.269, -10.382], [-2.285, 6.314, -10.236], [-10.54, 10.369, -10.191], [-2.161, 4.143, -8.91], [-6.245, 8.394, -8.925], [2.007, 4.21, -8.869], [-10.408, 8.238, -8.84], [-6.259, 4.227, -8.798], [-0.021, -0.019, -7.422], [-4.215, 8.373, -7.376], [-8.31, 8.372, -7.397], [-0.058, 4.157, -7.396], [-4.178, 4.168, -7.337], [-0.008, 2.071, -5.92], [-8.344, 6.283, -5.899], [-8.355, 10.444, -5.903], [-0.01, 6.24, -5.899], [-4.172, 6.276, -5.898], [-6.262, 10.436, -4.428], [-2.087, 6.262, -4.428], [-6.262, 6.262, -4.428], [2.087, 2.087, -4.428], [-2.087, 2.087, -4.428], [-10.436, 8.349, -2.952], [-6.262, 4.174, -2.952], [-6.262, 8.349, -2.952], [2.087, 4.174, -2.952], [-2.087, 4.174, -2.952], [-4.174, 8.349, -1.476], [0.0, 4.174, -1.476], [-4.174, 4.174, -1.476], [-8.349, 8.349, -1.476], [0.0, 0.0, -1.476], [-8.349, 6.262, 0.0], [0.0, 6.262, 0.0], [-4.174, 6.262, 0.0], [-8.349, 10.436, 0.0], [0.0, 2.087, 0.0], [-2.087, 6.262, 1.476], [2.087, 2.087, 1.476], [-2.087, 2.087, 1.476], [-6.262, 6.262, 1.476], [-6.262, 10.436, 1.476], [-6.262, 4.174, 2.952], [2.087, 4.174, 2.952], [-2.087, 4.174, 2.952], [-6.262, 8.349, 2.952], [-10.436, 8.349, 2.952], [0.0, 4.174, 4.428], [-8.349, 8.349, 4.428], [0.0, 0.0, 4.428], [-4.174, 4.174, 4.428], [-4.174, 8.349, 4.428], [0.075, 6.27, 5.89], [-8.373, 10.435, 5.931], [-0.01, 2.087, 5.932], [-4.148, 6.267, 5.884], [-8.359, 6.254, 5.905], [2.06, 2.134, 7.437], [-6.247, 6.285, 7.33], [-6.275, 10.394, 7.393], [-2.067, 2.143, 7.473], [-2.023, 6.233, 7.302], [-6.139, 4.166, 8.724], [-10.383, 8.314, 8.84], [-6.223, 8.29, 8.921], [-1.926, 4.286, 8.933], [1.971, 4.232, 8.958], [-8.341, 12.409, 10.204], [-4.086, 4.238, 10.268], [-3.993, 8.111, 10.248], [-8.327, 8.179, 10.44], [0.036, 4.35, 10.778], [-8.838, 10.346, 11.654], [-8.857, 6.022, 11.907], [-5.438, 6.362, 12.112], [-3.016, 2.536, 12.137], [-2.124, 6.847, 12.211], [0.218, 1.247, 12.355], [-7.089, 4.715, 12.596], [-6.911, 10.149, 12.698], [-4.564, 4.125, 12.838], [-0.954, 3.168, 12.872], [1.957, 2.523, 12.915], [-7.286, 7.137, 13.307], [-0.478, 5.812, 13.48], [-5.22, 8.494, 13.507], [-3.799, 6.442, 13.63], [2.611, 5.02, 13.604], [-10.844, 8.436, 13.604], [-8.541, 11.39, 13.912], [-2.459, 4.579, 13.99], [-9.45, 6.617, 14.066], [0.72, 3.852, 14.216], [-5.835, 5.393, 14.299], [-7.085, 9.024, 14.756], [-3.608, 8.157, 15.085], [-4.511, 3.233, 15.087], [-10.437, 10.034, 15.085], [-1.198, 2.441, 15.114], [-2.225, 6.214, 15.64], [-8.98, 8.045, 15.604], [-5.622, 7.128, 15.636], [0.179, 0.432, 15.666], [1.063, 5.484, 15.689], [0.617, 2.962, 16.381], [-8.491, 10.448, 16.162], [-2.692, 3.778, 16.294], [-6.025, 4.584, 16.378], [-5.231, 9.637, 16.154], [-0.766, 4.944, 16.909], [2.55, 4.111, 16.882], [-4.098, 5.788, 16.847], [-7.502, 6.671, 16.835], [-10.806, 7.478, 16.829], [-2.984, 2.149, 17.86], [0.349, 1.273, 17.851], [-2.13, 7.092, 17.856], [-5.496, 8.022, 17.775], [-8.82, 8.854, 17.79], [-4.401, 4.138, 18.376], [-1.063, 3.291, 18.407], [-3.57, 9.16, 18.332], [-6.894, 9.986, 18.327], [2.27, 2.461, 18.383], [-0.634, 5.798, 19.1], [2.686, 4.967, 19.087], [-4.002, 6.657, 19.036], [-7.32, 7.492, 19.033], [-10.646, 8.314, 19.043], [0.772, 3.796, 19.634], [-8.398, 11.319, 19.586], [-2.568, 4.636, 19.615], [-5.912, 5.476, 19.585], [-9.235, 6.315, 19.573], [-4.537, 3.297, 20.593], [-1.204, 2.453, 20.601], [-3.704, 8.303, 20.549], [-7.035, 9.142, 20.548], [-10.376, 9.961, 20.585], [1.044, 5.461, 21.142], [0.219, 0.451, 21.123], [-2.28, 6.297, 21.113], [-5.624, 7.128, 21.093], [-8.961, 7.973, 21.091], [0.641, 2.95, 21.824], [-8.52, 10.475, 21.775], [-2.701, 3.796, 21.824], [-6.048, 4.633, 21.794], [-5.193, 9.634, 21.767], [-0.787, 4.961, 22.391], [2.554, 4.129, 22.36], [-4.117, 5.78, 22.336], [-7.466, 6.634, 22.329], [-10.787, 7.486, 22.348], [-3.005, 2.152, 23.353], [0.355, 1.304, 23.353], [-2.159, 7.166, 23.317], [-5.495, 7.979, 23.285], [-8.819, 8.834, 23.293], [-4.386, 4.161, 23.924], [-1.059, 3.302, 23.917], [-3.577, 9.157, 23.865], [-6.872, 9.976, 23.823], [2.296, 2.475, 23.877]]}}, {"contact_face": "(001)", "contact_strains_percent": [6.7, -4.5], "area_angstrom2": 104.6, "formula": "In48Ni72P55Si60", "electron_barrier_eV": 0.44, "hole_barrier_eV": 0.89, "interface_energy_J_per_m2": 1.18, "k_mesh": [4, 2, 1], "largest_force_eV_per_angstrom": 0.078, "relaxation_settled": true, "thickest_mixed_layer_angstrom": 0.0, "contact_atoms": 132, "contact_atoms_over_3.6_angstrom_from_the_semiconductors": 77, "structure_from_the_learned_potential": {"lattice_angstrom": [[4.174, 4.174, 0.0], [-12.523, 12.523, 0.0], [-0.632, -0.271, 39.743]], "species": ["Ni", "Ni", "Ni", "Ni", "Ni", "Ni", "Si", "Si", "Si", "Si", "Si", "Si", "Si", "Si", "Si", "Si", "Si", "Si", "Ni", "Ni", "Ni", "Ni", "Ni", "Ni", "Ni", "Ni", "Ni", "Ni", "Ni", "Ni", "P", "P", "P", "P", "P", "P", "P", "In", "In", "In", "In", "In", "In", "P", "P", "P", "P", "P", "P", "In", "In", "In", "In", "In", "In", "P", "P", "P", "P", "P", "P", "In", "In", "In", "In", "In", "In", "P", "P", "P", "P", "P", "P", "In", "In", "In", "In", "In", "In", "P", "P", "P", "P", "P", "P", "In", "In", "In", "In", "In", "In", "P", "P", "P", "P", "P", "P", "In", "In", "In", "In", "In", "In", "P", "P", "P", "P", "P", "P", "In", "In", "In", "In", "In", "In", "P", "P", "P", "P", "P", "P", "In", "In", "In", "In", "In", "In", "P", "P", "P", "P", "P", "P", "Ni", "Ni", "Ni", "Ni", "Ni", "Ni", "Ni", "Ni", "Ni", "Ni", "Ni", "Ni", "Si", "Si", "Si", "Si", "Si", "Si", "Si", "Si", "Si", "Si", "Si", "Si", "Ni", "Ni", "Ni", "Ni", "Ni", "Ni", "Ni", "Ni", "Ni", "Ni", "Ni", "Ni", "Si", "Si", "Si", "Si", "Si", "Si", "Si", "Si", "Si", "Si", "Si", "Si", "Ni", "Ni", "Ni", "Ni", "Ni", "Ni", "Ni", "Ni", "Ni", "Ni", "Ni", "Ni", "Si", "Si", "Si", "Si", "Si", "Si", "Si", "Si", "Si", "Si", "Si", "Si", "Ni", "Ni", "Ni", "Ni", "Ni", "Ni", "Ni", "Ni", "Ni", "Ni", "Ni", "Ni", "Si", "Si", "Si", "Si", "Si", "Si", "Si", "Si", "Si", "Si", "Si", "Si", "Ni", "Ni", "Ni", "Ni", "Ni", "Ni"], "cartesian_positions_angstrom": [[-3.335, 9.034, -15.759], [-9.698, 15.29, -15.642], [-4.053, 4.188, -15.665], [-0.616, 3.513, -15.598], [-6.799, 9.734, -15.741], [-10.319, 10.402, -15.706], [-5.265, 7.886, -15.223], [-4.6, 12.749, -15.266], [1.653, 6.54, -15.069], [-8.099, 13.38, -15.18], [-1.814, 7.217, -15.108], [0.941, 1.601, -15.059], [-2.967, 10.596, -14.2], [-6.496, 11.419, -14.182], [-10.056, 11.986, -14.11], [-3.765, 5.739, -14.055], [3.108, 4.253, -13.953], [-0.346, 5.106, -13.913], [-7.856, 15.057, -13.756], [-5.118, 9.522, -13.648], [-8.453, 10.2, -13.742], [1.016, 3.263, -13.513], [-1.62, 8.849, -13.532], [-2.367, 3.976, -13.468], [-4.503, 11.846, -13.113], [-11.635, 13.202, -12.981], [1.663, 5.687, -12.96], [-5.274, 7.112, -13.019], [-1.918, 6.474, -12.927], [-8.144, 12.585, -12.973], [-7.031, 8.964, -12.573], [-3.526, 8.325, -12.442], [0.103, 7.15, -12.25], [-0.421, 2.242, -12.176], [-8.283, 14.429, -11.762], [-8.27, 10.858, -11.614], [-4.2, 10.297, -11.532], [1.924, 2.042, -10.613], [-5.927, 6.281, -10.561], [-2.075, 6.262, -10.414], [1.844, 6.309, -10.318], [-6.25, 14.569, -10.259], [-6.262, 10.346, -10.036], [2.0, 4.114, -8.997], [-2.016, 8.381, -8.941], [-2.102, 4.207, -8.859], [-10.48, 12.584, -8.909], [-6.231, 12.529, -8.728], [-6.246, 8.187, -8.766], [-4.141, 12.501, -7.283], [-8.411, 12.57, -7.381], [-0.018, 8.357, -7.368], [-4.098, 8.347, -7.417], [4.108, 4.177, -7.472], [0.0, 4.15, -7.393], [-8.35, 10.468, -5.902], [-8.363, 14.655, -5.918], [-4.158, 6.27, -5.906], [-4.167, 10.391, -5.878], [-0.014, 2.061, -5.928], [0.006, 6.247, -5.918], [-6.262, 6.262, -4.428], [-6.262, 10.436, -4.428], [2.087, 6.262, -4.428], [-2.087, 6.262, -4.428], [-6.262, 14.611, -4.428], [-10.436, 14.611, -4.428], [-6.262, 8.349, -2.952], [-6.262, 12.524, -2.952], [-2.087, 4.174, -2.952], [-2.087, 8.349, -2.952], [-10.436, 12.524, -2.952], [2.087, 4.174, -2.952], [0.0, 8.349, -1.476], [-4.174, 8.349, -1.476], [4.174, 4.174, -1.476], [0.0, 4.174, -1.476], [-4.174, 12.524, -1.476], [-8.349, 12.524, -1.476], [-4.174, 6.262, 0.0], [-4.174, 10.436, 0.0], [0.0, 2.087, 0.0], [0.0, 6.262, 0.0], [-8.349, 10.436, 0.0], [-8.349, 14.611, 0.0], [2.087, 6.262, 1.476], [-2.087, 6.262, 1.476], [-6.262, 14.611, 1.476], [-10.436, 14.611, 1.476], [-2.087, 10.436, 1.476], [-6.262, 10.436, 1.476], [-2.087, 4.174, 2.952], [-2.087, 8.349, 2.952], [-10.436, 12.524, 2.952], [2.087, 4.174, 2.952], [-6.262, 8.349, 2.952], [-6.262, 12.524, 2.952], [4.174, 4.174, 4.428], [0.0, 4.174, 4.428], [-4.174, 12.524, 4.428], [-8.349, 12.524, 4.428], [0.0, 8.349, 4.428], [-4.174, 8.349, 4.428], [0.024, 2.088, 5.867], [-0.088, 6.253, 5.9], [-8.287, 10.439, 5.922], [-8.273, 14.622, 5.901], [-4.255, 6.254, 5.919], [-4.172, 10.433, 5.941], [-6.183, 14.626, 7.401], [-10.392, 14.646, 7.302], [-2.125, 10.406, 7.486], [-6.228, 10.448, 7.466], [2.066, 6.302, 7.248], [-2.2, 6.208, 7.416], [2.042, 4.23, 8.72], [-10.292, 12.607, 8.817], [-2.2, 4.064, 8.857], [-6.2, 12.579, 8.928], [-6.239, 8.35, 8.965], [-2.133, 8.262, 8.958], [0.023, 0.288, 10.007], [-0.055, 4.494, 10.244], [-0.101, 7.525, 10.407], [-8.263, 12.891, 10.447], [-8.306, 8.505, 10.502], [-4.19, 8.002, 10.512], [0.33, 2.316, 11.689], [-8.434, 15.225, 11.914], [-9.062, 10.648, 11.98], [-5.631, 10.399, 12.056], [-2.077, 9.802, 12.084], [-2.726, 4.799, 12.136], [-0.766, 5.784, 12.436], [2.976, 4.876, 12.518], [-4.262, 6.416, 12.584], [-3.695, 11.217, 12.675], [-10.797, 12.44, 12.664], [-7.311, 11.817, 12.728], [2.215, 2.432, 13.082], [-3.896, 8.835, 13.104], [-1.237, 3.279, 13.043], [-0.459, 8.236, 13.104], [-6.761, 14.251, 13.165], [-7.4, 9.438, 13.184], [1.16, 6.13, 13.565], [-5.894, 7.661, 13.662], [-5.318, 12.473, 13.694], [-2.347, 7.014, 13.631], [-8.856, 13.179, 13.716], [0.409, 1.288, 13.883], [2.516, 4.073, 14.636], [-0.868, 4.875, 14.597], [-4.336, 5.564, 14.766], [-3.675, 10.357, 14.82], [-10.739, 11.657, 14.828], [-7.218, 10.997, 14.873], [-2.788, 3.643, 15.165], [-8.549, 14.752, 15.319], [0.587, 2.974, 15.281], [-9.191, 9.886, 15.327], [-5.628, 9.222, 15.309], [-2.091, 8.561, 15.28], [-5.957, 6.817, 15.916], [-2.431, 6.117, 15.854], [-5.315, 11.65, 15.938], [0.166, 0.486, 15.979], [-8.866, 12.323, 15.95], [0.978, 5.39, 15.85], [-7.531, 8.643, 16.424], [-3.982, 7.958, 16.406], [-6.911, 13.494, 16.446], [-1.287, 2.383, 16.442], [-10.401, 14.183, 16.488], [-0.478, 7.256, 16.381], [-5.578, 10.037, 17.518], [-2.051, 9.366, 17.485], [-9.113, 10.716, 17.536], [0.666, 3.801, 17.466], [-8.438, 15.569, 17.54], [-2.739, 4.492, 17.4], [-7.16, 11.881, 18.002], [-3.616, 11.195, 17.98], [-10.671, 12.571, 18.032], [-0.804, 5.654, 17.969], [2.599, 4.942, 18.009], [-4.256, 6.334, 17.964], [-7.462, 9.45, 18.645], [-3.931, 8.761, 18.625], [-6.817, 14.312, 18.672], [-1.202, 3.214, 18.64], [2.209, 2.499, 18.687], [-0.426, 8.078, 18.599], [-5.892, 7.594, 19.097], [-2.388, 6.915, 19.128], [-5.251, 12.462, 19.106], [0.272, 1.339, 19.198], [-8.778, 13.16, 19.151], [1.04, 6.214, 19.185], [-7.189, 11.077, 20.213], [-3.666, 10.381, 20.189], [-10.713, 11.765, 20.244], [-0.92, 4.827, 20.192], [2.504, 4.119, 20.233], [-4.346, 5.51, 20.177], [-5.62, 9.216, 20.657], [-2.117, 8.524, 20.682], [-9.144, 9.912, 20.673], [0.546, 2.962, 20.752], [-8.501, 14.785, 20.724], [-2.856, 3.654, 20.737], [-5.955, 6.784, 21.315], [-2.49, 6.092, 21.357], [-5.288, 11.658, 21.313], [0.203, 0.514, 21.401], [-8.813, 12.349, 21.348], [0.934, 5.394, 21.402], [-7.508, 8.648, 21.795], [-4.008, 7.933, 21.806], [-6.856, 13.529, 21.814], [-1.3, 2.375, 21.963], [-10.37, 14.217, 21.889], [-0.554, 7.241, 21.905], [-5.565, 10.042, 22.863], [-2.061, 9.353, 22.886], [-9.083, 10.725, 22.905], [0.638, 3.791, 22.977], [-8.426, 15.594, 22.981], [-2.785, 4.496, 22.944], [-7.119, 11.879, 23.329], [-3.6, 11.194, 23.352], [-10.621, 12.574, 23.409], [-0.839, 5.653, 23.528], [2.606, 4.938, 23.535], [-4.281, 6.337, 23.421]]}, "structure_relaxed_in_r2scan": {"lattice_angstrom": [[4.174, 4.174, 0.0], [-12.523, 12.523, 0.0], [-0.675, -0.296, 39.792]], "species": ["Ni", "Ni", "Ni", "Ni", "Ni", "Ni", "Si", "Si", "Si", "Si", "Si", "Si", "Si", "Si", "Si", "Si", "Si", "Si", "Ni", "Ni", "Ni", "Ni", "Ni", "Ni", "Ni", "Ni", "Ni", "Ni", "Ni", "Ni", "P", "P", "P", "P", "P", "P", "P", "In", "In", "In", "In", "In", "In", "P", "P", "P", "P", "P", "P", "In", "In", "In", "In", "In", "In", "P", "P", "P", "P", "P", "P", "In", "In", "In", "In", "In", "In", "P", "P", "P", "P", "P", "P", "In", "In", "In", "In", "In", "In", "P", "P", "P", "P", "P", "P", "In", "In", "In", "In", "In", "In", "P", "P", "P", "P", "P", "P", "In", "In", "In", "In", "In", "In", "P", "P", "P", "P", "P", "P", "In", "In", "In", "In", "In", "In", "P", "P", "P", "P", "P", "P", "In", "In", "In", "In", "In", "In", "P", "P", "P", "P", "P", "P", "Ni", "Ni", "Ni", "Ni", "Ni", "Ni", "Ni", "Ni", "Ni", "Ni", "Ni", "Ni", "Si", "Si", "Si", "Si", "Si", "Si", "Si", "Si", "Si", "Si", "Si", "Si", "Ni", "Ni", "Ni", "Ni", "Ni", "Ni", "Ni", "Ni", "Ni", "Ni", "Ni", "Ni", "Si", "Si", "Si", "Si", "Si", "Si", "Si", "Si", "Si", "Si", "Si", "Si", "Ni", "Ni", "Ni", "Ni", "Ni", "Ni", "Ni", "Ni", "Ni", "Ni", "Ni", "Ni", "Si", "Si", "Si", "Si", "Si", "Si", "Si", "Si", "Si", "Si", "Si", "Si", "Ni", "Ni", "Ni", "Ni", "Ni", "Ni", "Ni", "Ni", "Ni", "Ni", "Ni", "Ni", "Si", "Si", "Si", "Si", "Si", "Si", "Si", "Si", "Si", "Si", "Si", "Si", "Ni", "Ni", "Ni", "Ni", "Ni", "Ni"], "cartesian_positions_angstrom": [[-3.328, 9.067, -15.758], [-9.592, 15.314, -15.662], [-4.023, 4.219, -15.672], [-0.551, 3.55, -15.636], [-6.774, 9.749, -15.747], [-10.259, 10.434, -15.683], [-5.224, 7.859, -15.221], [-4.556, 12.741, -15.235], [1.733, 6.549, -15.085], [-8.016, 13.398, -15.151], [-1.797, 7.241, -15.116], [1.026, 1.634, -15.091], [-2.981, 10.646, -14.189], [-6.486, 11.404, -14.189], [-10.018, 12.01, -14.076], [-3.733, 5.684, -13.962], [3.151, 4.264, -13.984], [-0.261, 5.158, -13.946], [-7.804, 15.066, -13.69], [-5.093, 9.485, -13.666], [-8.374, 10.159, -13.668], [1.07, 3.292, -13.552], [-1.666, 8.856, -13.542], [-2.186, 3.932, -13.427], [-4.559, 11.84, -13.102], [-11.639, 13.284, -13.012], [1.743, 5.7, -12.958], [-5.284, 7.1, -13.023], [-1.846, 6.467, -12.962], [-8.11, 12.541, -12.948], [-6.933, 8.715, -12.612], [-3.505, 8.2, -12.394], [0.165, 7.151, -12.257], [-0.402, 2.354, -12.219], [-8.331, 14.371, -11.75], [-8.364, 10.868, -11.59], [-4.276, 10.257, -11.52], [1.898, 2.074, -10.582], [-6.042, 6.334, -10.602], [-2.039, 6.292, -10.443], [1.866, 6.27, -10.325], [-6.315, 14.567, -10.216], [-6.342, 10.332, -10.065], [2.003, 4.116, -8.956], [-2.013, 8.405, -8.962], [-2.112, 4.212, -8.902], [-10.512, 12.591, -8.898], [-6.248, 12.511, -8.73], [-6.272, 8.196, -8.749], [-4.155, 12.486, -7.274], [-8.416, 12.56, -7.383], [-0.016, 8.366, -7.385], [-4.101, 8.351, -7.433], [4.101, 4.177, -7.432], [-0.029, 4.165, -7.395], [-8.357, 10.463, -5.899], [-8.364, 14.641, -5.908], [-4.158, 6.275, -5.91], [-4.173, 10.381, -5.871], [-0.019, 2.078, -5.923], [0.002, 6.26, -5.921], [-6.262, 6.262, -4.428], [-6.262, 10.436, -4.428], [2.087, 6.262, -4.428], [-2.087, 6.262, -4.428], [-6.262, 14.611, -4.428], [-10.436, 14.611, -4.428], [-6.262, 8.349, -2.952], [-6.262, 12.524, -2.952], [-2.087, 4.174, -2.952], [-2.087, 8.349, -2.952], [-10.436, 12.524, -2.952], [2.087, 4.174, -2.952], [0.0, 8.349, -1.476], [-4.174, 8.349, -1.476], [4.174, 4.174, -1.476], [0.0, 4.174, -1.476], [-4.174, 12.524, -1.476], [-8.349, 12.524, -1.476], [-4.174, 6.262, 0.0], [-4.174, 10.436, 0.0], [0.0, 2.087, 0.0], [0.0, 6.262, 0.0], [-8.349, 10.436, 0.0], [-8.349, 14.611, 0.0], [2.087, 6.262, 1.476], [-2.087, 6.262, 1.476], [-6.262, 14.611, 1.476], [-10.436, 14.611, 1.476], [-2.087, 10.436, 1.476], [-6.262, 10.436, 1.476], [-2.087, 4.174, 2.952], [-2.087, 8.349, 2.952], [-10.436, 12.524, 2.952], [2.087, 4.174, 2.952], [-6.262, 8.349, 2.952], [-6.262, 12.524, 2.952], [4.174, 4.174, 4.428], [0.0, 4.174, 4.428], [-4.174, 12.524, 4.428], [-8.349, 12.524, 4.428], [0.0, 8.349, 4.428], [-4.174, 8.349, 4.428], [0.029, 2.079, 5.862], [-0.095, 6.252, 5.893], [-8.276, 10.444, 5.905], [-8.272, 14.624, 5.901], [-4.233, 6.251, 5.92], [-4.148, 10.433, 5.934], [-6.166, 14.64, 7.377], [-10.39, 14.624, 7.303], [-2.1, 10.389, 7.484], [-6.214, 10.442, 7.431], [2.066, 6.284, 7.229], [-2.189, 6.194, 7.433], [1.995, 4.216, 8.7], [-10.283, 12.6, 8.852], [-2.214, 4.026, 8.854], [-6.166, 12.584, 8.87], [-6.21, 8.354, 8.934], [-2.119, 8.249, 8.975], [-0.021, 0.249, 9.97], [-0.078, 4.448, 10.255], [-0.094, 7.546, 10.456], [-8.198, 12.817, 10.426], [-8.275, 8.403, 10.457], [-4.19, 7.996, 10.532], [0.344, 2.245, 11.68], [-8.46, 15.287, 11.962], [-9.046, 10.525, 11.998], [-5.686, 10.456, 12.022], [-2.138, 9.95, 11.994], [-2.715, 4.943, 12.046], [-0.715, 5.738, 12.433], [2.944, 4.889, 12.538], [-4.296, 6.404, 12.584], [-3.763, 11.247, 12.66], [-10.912, 12.527, 12.676], [-7.389, 11.845, 12.674], [2.209, 2.461, 13.131], [-3.841, 8.83, 13.08], [-1.169, 3.247, 13.102], [-0.233, 8.134, 13.139], [-6.771, 14.293, 13.158], [-7.396, 9.459, 13.193], [1.17, 6.15, 13.604], [-5.917, 7.635, 13.641], [-5.375, 12.469, 13.677], [-2.309, 7.027, 13.557], [-8.89, 13.173, 13.717], [0.336, 1.364, 13.911], [2.5, 4.093, 14.693], [-0.884, 4.904, 14.61], [-4.357, 5.554, 14.731], [-3.713, 10.367, 14.78], [-10.75, 11.698, 14.808], [-7.258, 11.029, 14.83], [-2.79, 3.652, 15.208], [-8.543, 14.75, 15.308], [0.561, 3.006, 15.312], [-9.221, 9.885, 15.3], [-5.659, 9.21, 15.269], [-2.122, 8.54, 15.24], [-5.995, 6.79, 15.903], [-2.473, 6.109, 15.861], [-5.356, 11.641, 15.929], [0.176, 0.494, 16.0], [-8.877, 12.319, 15.966], [0.949, 5.412, 15.903], [-7.564, 8.646, 16.408], [-4.022, 7.959, 16.391], [-6.923, 13.508, 16.45], [-1.297, 2.41, 16.488], [-10.397, 14.231, 16.507], [-0.519, 7.271, 16.387], [-5.573, 10.015, 17.486], [-2.062, 9.345, 17.463], [-9.092, 10.702, 17.52], [0.685, 3.809, 17.499], [-8.408, 15.569, 17.535], [-2.743, 4.49, 17.428], [-7.137, 11.884, 17.991], [-3.62, 11.196, 17.964], [-10.636, 12.594, 18.025], [-0.805, 5.664, 17.989], [2.636, 4.955, 18.032], [-4.276, 6.341, 17.961], [-7.458, 9.45, 18.638], [-3.943, 8.766, 18.621], [-6.798, 14.327, 18.672], [-1.184, 3.227, 18.685], [2.246, 2.521, 18.712], [-0.448, 8.087, 18.614], [-5.903, 7.575, 19.126], [-2.408, 6.897, 19.157], [-5.242, 12.448, 19.133], [0.313, 1.336, 19.228], [-8.744, 13.147, 19.174], [1.047, 6.215, 19.204], [-7.216, 11.078, 20.2], [-3.711, 10.382, 20.183], [-10.716, 11.778, 20.239], [-0.937, 4.85, 20.226], [2.512, 4.145, 20.263], [-4.391, 5.52, 20.19], [-5.669, 9.205, 20.666], [-2.168, 8.514, 20.698], [-9.173, 9.898, 20.698], [0.56, 2.963, 20.773], [-8.495, 14.777, 20.741], [-2.884, 3.658, 20.748], [-6.008, 6.77, 21.343], [-2.532, 6.089, 21.393], [-5.325, 11.642, 21.334], [0.218, 0.515, 21.433], [-8.82, 12.332, 21.368], [0.924, 5.401, 21.435], [-7.548, 8.646, 21.836], [-4.063, 7.939, 21.852], [-6.873, 13.532, 21.882], [-1.302, 2.399, 21.974], [-10.356, 14.215, 21.935], [-0.584, 7.255, 21.935], [-5.578, 10.026, 22.88], [-2.086, 9.326, 22.915], [-9.072, 10.716, 22.929], [0.675, 3.782, 23.008], [-8.379, 15.586, 22.989], [-2.794, 4.482, 22.978], [-7.102, 11.873, 23.367], [-3.603, 11.194, 23.382], [-10.579, 12.576, 23.466], [-0.829, 5.666, 23.55], [2.654, 4.948, 23.533], [-4.294, 6.332, 23.444]]}}], "notes_on_the_results": {"notes": ["in cells 1, 2, 3 and 4 the two interfaces together are rich in the semiconductor's anions, as the search could choose among a face's endings and add atoms; a real contact with fewer to draw on could have another barrier", "the search could add or remove atoms at the chemical potentials given, as if from a reservoir, and the interface energy includes what that gained; had the two crystals been their only source, with pure elements left over, the same cells would give 1.76 J/m², or less if those elements reacted in turn"]}, "run_times": ["structure search with the learned potential PET-MAD, 5 runs (134 to 235 atoms): 837 to 1,384 s each on 16 vCPUs (AMD EPYC, Intel Xeon).", "r²SCAN relaxation in our DFT code, 4 runs (134 to 235 atoms): 124 to 735 s each on 16 vCPUs (AMD EPYC, Intel Xeon).", "r²SCAN single point in our DFT code (134 atoms): 1,097 s on 16 vCPUs (Intel Xeon).", "r²SCAN single point in our DFT code, 3 runs (198 to 235 atoms): 171 to 208 s each on 60 vCPUs (AMD EPYC, Intel Xeon)."]}